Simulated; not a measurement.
{"formula": "CeTl2Sn", "space_group": "P4/mmm", "property": "electric field gradients and quadrupole couplings", "method": {"name": "r²SCAN", "program": "dft", "known_error": "In our tests on 74 crystals, none a known magnet or with a U, 83 quadrupole couplings lay typically 10% from the measured ones, but small ones can be far off, and in four salts with nearly degenerate d orbitals Fe's Mössbauer splittings were mostly 1.6 to 3 times too large."}, "notes": ["The gradients are for atoms at rest. Vzz is the tensor's principal value of largest size.", "Spin–orbit coupling is left out, which can move the gradients at and beside Ce, Tl and Sn. In our tests it moved some heavy elements' by next to nothing, and Bi's in Bi₂Se₃ by over half.", "We haven't compared a gradient at Tl with measurement, so the known error doesn't cover it.", "The remaining notes are on the crystal's structure and ground state.", "r²SCAN leaves the 4f electron of trivalent Ce at the Fermi level, which can make an insulator a metal. A partly filled 4f shell has several states in r²SCAN, and a calculation can end in one that is up to 0.1 eV per atom above the lowest.", "r²SCAN can give a metal moments that are too large, or that the real one lacks, and can choose the wrong order."], "caution": "Some of these results are doubtful; see the notes after them.", "values": {"sites": {"Ce": {"Vzz_1e21_V_per_m2": null}, "Tl": {"Vzz_1e21_V_per_m2": 24.2, "asymmetry": 0.11}, "Sn": {"Vzz_1e21_V_per_m2": 22.1, "asymmetry": 0.09, "Vzz_axis": "along c"}}}, "structure": {"cell": {"a": 4.743, "c": 4.91}, "sites": [["Ce", "1a", 0, 0, 0], ["Tl", "2e", 0, 0.5, 0.5], ["Sn", "1c", 0.5, 0.5, 0]], "relaxed_in": "r²SCAN", "starting_structure": "a calculated one from the Open Quantum Materials Database"}, "ground_state": {"method": "r²SCAN", "program": "dft", "energy_above_hull_meV_per_atom": 0, "magnetic_order": "antiferromagnetic"}, "notes_on_the_results": {"notes": ["In 10²¹ V/m², Vzz comes out as +2.13 (asymmetry 0.82) at Ce. That isn't given as a value, since the f shell may be partly filled, and this calculation can't be relied on for which of its orbitals are filled.", "By Löwdin's projections, Sn's p orbital along the axis of Vzz holds 0.68 electrons, and the two across it 0.91 each on average. These counts move charge from anions to cations, so they compare only between sites with like neighbours, and to about 0.03 electron. In our tests such counts followed large changes of a gradient, but not always those of about 10%.", "At Tl, a coarser mesh of k-points may change the gradient by up to a quarter, or by 0.04 × 10²¹ V/m² where it is small.", "The gradients are those of the magnetic state, whose order, uneven filling of the orbitals or slight distortion can give a site a gradient or an asymmetry that the structure's symmetry forbids. Where it makes a site's atoms differ, the largest is given. Vzz runs from +21.5 to +24.2 at Tl.", "Where the asymmetry is near 1, Vzz's sign and axis say little.", "The remaining notes are on the crystal's structure and ground state.", "In its magnetic order, a distortion strains the crystal by up to 0.9%, which is averaged out in the structure that is given."]}, "run_times": {"this_property": ["r²SCAN single point with electric field gradients, 2 runs (8 atoms, spin-polarised): 1.7 min (900 k-points) and 2.9 min (1,728 k-points) on 16 vCPUs (Intel Xeon).", "r²SCAN single point (8 atoms, 432 k-points, spin-polarised): 42 s on 16 vCPUs (Intel Xeon).", "Together these used 85 vCPU-minutes."]}}